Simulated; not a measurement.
{"formula": "Ba2CuAu6Bi", "space_group": "C2/m", "property": "relaxed structure and formation energy", "method": {"name": "r²SCAN", "program": "our DFT code", "known_error": "On alloys and other crystals with few anions or none in our tests, it missed measured formation enthalpies by 0.05 eV per atom and volumes by 1.5% on average. Its competing phases and elements may have used any of our builds. Put on one zero, their energies agreed within 0.13 meV per atom in nine of ten, but about one magnetic run in fifty ended in another state."}, "notes": ["A learned potential took the relaxation's first steps, and DFT finished it. No distortion of lower symmetry was looked for, except any that an order of spins or orbitals brings, so the crystal may be unstable against one.", "The values with spin–orbit coupling rest on a further run, with no atom moved. All the others leave it out. In our tests on six compounds, our DFT code and VASP differed by 0.01 eV per atom on average in the coupling's effect on the formation energy.", "The hull is built from a list of measured and predicted phases of these elements, in the same method. Most of those were relaxed by a learned potential and then loosely by DFT, which in a few left the potential's cell as it was.", "In our tests the cohesive energies of 22 transition metals missed by 0.4 eV per atom on average, and a compound carries its elements' errors in proportion.", "Without spin–orbit coupling, which lowers free atoms of Tl, Pb, Bi and Po, the cohesive energy is too high.", "The states at the Fermi level are averaged over about 0.1 eV.", "A label such as Au1 counts that element's sites, in the structure's order.", "The formation energy is relative to bcc Ba, fcc Cu, fcc Au and rhombohedral Bi.", "Our list of phases has no other structure of this formula, so none was compared."], "structure": {"cell": {"a": 13.789, "b": 5.592, "c": 9.461, "beta": 134.66}, "sites": [["Ba", "4i", 0.2485, 0, 0.7865], ["Cu", "2a", 0, 0, 0], ["Au", "4i", 0.242, 0, 0.3967], ["Au", "8j", 0.0061, 0.2506, 0.2321], ["Bi", "2d", 0, 0.5, 0.5]], "relaxed_in": "r²SCAN", "before_relaxation": {"source": "a calculated one from the Alexandria database", "space_group": "C2/m", "cell": {"a": 13.792, "b": 5.653, "c": 9.59, "beta": 133.88}, "sites": [["Ba", "4i", 0.2512, 0, 0.788], ["Cu", "2a", 0, 0, 0], ["Au", "4i", 0.2418, 0, 0.3992], ["Au", "8j", 0.0026, 0.2503, 0.23], ["Bi", "2d", 0, 0.5, 0.5]]}}, "values": {"formation_energy_eV_per_atom": -0.449, "energy_above_hull_meV_per_atom": 122, "cohesive_energy_eV_per_atom": 3.53, "band_gap_eV": 0.0, "states_at_fermi_level_per_eV_per_atom": 0.34, "unenhanced_sommerfeld_coefficient_mJ_per_K2_per_mol_of_atoms": 0.8, "density_g_per_cm3": 11.07, "volume_Å3_per_atom": 25.95, "magnetic_order": "none", "formation_energy_with_spin_orbit_eV_per_atom": -0.433, "band_gap_with_spin_orbit_eV": 0.0, "states_at_fermi_level_with_spin_orbit_per_eV_per_atom": 0.33, "dimensions_of_bonding": 3, "is_polar": false, "nearest_neighbours_Å": {"Cu–Au": 2.56, "Au–Bi": 2.95, "Ba–Au": 3.34}, "neighbours": {"Ba": "9 Au at 3.34 to 3.78 Å, 2 Bi at 3.72 Å and 2 Cu at 3.75 Å", "Cu": "6 Au (4 at 2.56 and 2 at 2.76 Å) and 4 Ba at 3.75 Å", "Au1": "1 Cu at 2.76 Å, 6 Au (2 at 2.80, 2 at 3.03 and 2 at 3.33 Å), 1 Bi at 2.95 Å and 3 Ba (2 at 3.34 and 1 at 3.63 Å)", "Au2": "1 Cu at 2.56 Å, 4 Au (1 at 2.79, 2 at 2.80 and 1 at 3.03 Å), 1 Bi at 2.95 Å and 3 Ba (1 at 3.36, 1 at 3.67 and 1 at 3.78 Å)", "Bi": "6 Au at 2.95 Å and 4 Ba at 3.72 Å"}, "lowest_mixture_of_other_formulas": [{"formula": "BaAu5", "space_group": "P6/mmm", "share_of_atoms": 0.533, "formation_energy_eV_per_atom": -0.486, "structure_is_from": "the Materials Project"}, {"formula": "BaAuBi", "space_group": "P6_3/mmc", "share_of_atoms": 0.3, "formation_energy_eV_per_atom": -0.934}, {"formula": "Cu3Au", "space_group": "Pm-3m", "share_of_atoms": 0.133, "formation_energy_eV_per_atom": -0.041, "structure_is_from": "the Materials Project"}, {"formula": "BaAu2", "space_group": "P6/mmm", "share_of_atoms": 0.033, "formation_energy_eV_per_atom": -0.816, "structure_is_from": "the Materials Project"}], "energy_above_that_mixture_meV_per_atom": 122}, "notes_on_the_results": {"notes": ["No lower state came from starting with parallel spins."]}, "run_times": {"relaxation_and_ground_state": ["The learned potential PET-MAD, first guess at the structure, which DFT may not use (10 atoms): 17 s on 4 vCPUs (AMD EPYC).", "Our DFT code, r²SCAN single point, 2 runs (10 atoms): 21 s (45 k-points, spin-polarised) and 30 s (144 k-points, light settings) on 4 vCPUs (Intel Xeon).", "Our DFT code, r²SCAN single point, 3 runs (10 atoms): from 16 s to 21 s (both of those: 144 k-points, spin-polarised, light settings) on 16 vCPUs (Intel Xeon), summing to 57 s.", "Our DFT code, r²SCAN relaxation (10 atoms, 160 k-points, 6 steps): 29 s on 16 vCPUs (Intel Xeon).", "Our DFT code, r²SCAN single point with band energies (10 atoms, 180 k-points, bands at 258 k-points): 20 s on 16 vCPUs (Intel Xeon).", "Our DFT code, r²SCAN single point with density of states (10 atoms, 81 k-points, 648-point k-mesh for the density of states): 28 s on 16 vCPUs (Intel Xeon).", "Our DFT code, r²SCAN+SOC single point with density of states (10 atoms, 81 k-points, 648-point k-mesh for the density of states): 80 s on 16 vCPUs (Intel Xeon).", "Together these used 62 vCPU-minutes."]}}